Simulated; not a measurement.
{"formula": "In2ThSnTe4", "space_group": "P2/m", "property": "effective masses", "method": {"name": "r²SCAN+rVV10 without spin–orbit coupling or phonons, as the bare bands' conductivity masses, averaged over each edge's carriers at 300 K", "program": "The DFT code and BoltzTraP2 26.3.1", "known_error": "We have no test on the bands of thorium, whose masses depend strongly on the functional."}, "notes": ["A carrier's mass is the harmonic mean over directions.", "The distance to the next band is the least at one k-point, among the states within 0.1 eV of the edge.", "In reality an actinide's 5f bands are much changed by spin–orbit coupling and by correlation, which are left out, so the figures for any edge that is made of them are only a rough guide.", "Coordinates of k are in the reciprocal axes of the conventional cell."], "caution": "Some of these results are doubtful; see the notes after them.", "structure": {"cell": {"a": 7.862, "b": 4.513, "c": 8.245, "beta": 107.96}, "sites": [["In", "1a", 0, 0, 0], ["In", "1e", 0.5, 0.5, 0], ["Th", "1f", 0, 0.5, 0.5], ["Sn", "1g", 0.5, 0, 0.5], ["Te", "2m", 0.2379, 0, 0.7283], ["Te", "2n", 0.2496, 0.5, 0.2717]], "relaxed_in": "r²SCAN+rVV10", "starting_structure": "a calculated one from the Alexandria database"}, "values": {"electron_mass_mₑ": 1.0, "electron_masses_by_direction_mₑ": {"along b": 0.41, "along [101]": 2.2, "at 2° from [10−1]": 35}, "electron_density_of_states_mass_mₑ": 2.5, "effective_density_of_conduction_states_at_300_K_per_cm3": 9.8e+19, "conduction_bottom_at": "near k = (0.12, 0, −0.12)", "distance_to_the_next_conduction_band_eV": 0.16, "hole_mass_mₑ": 0.24, "hole_masses_by_direction_mₑ": {"along b": 0.15, "at 13° from [101]": 0.23, "at 16° from [10−1]": 0.67}, "hole_density_of_states_mass_mₑ": 0.39, "effective_density_of_valence_states_at_300_K_per_cm3": 6.1e+18, "valence_top_at": "zone-boundary point k = (0.5, 0, −0.5)", "distance_to_the_next_valence_band_eV": 1.02}, "ground_state": {"method": "r²SCAN+rVV10", "program": "dft", "energy_above_hull_meV_per_atom": 94, "magnetic_order": "none"}, "notes_on_the_results": {"notes": ["HSE06 puts the conduction bottom at Γ, so the electrons' masses may differ from these.", "HSE06 puts the valence top at zone-boundary point k = (0, 0, 0.5), so the holes' masses may differ from these.", "The remaining notes are on the crystal's structure and ground state.", "In r²SCAN+rVV10, a gap as narrow as this crystal's is often half the real one, or less."]}, "run_times": {"this_property": ["r²SCAN+rVV10 single point with band energies, 6 runs (8 atoms, 80 k-points): from 10 s (bands at 63 k-points) to 24 s (bands at 320 k-points) on 16 vCPUs (Intel Xeon), summing to 98 s.", "r²SCAN+rVV10 single point with band energies (8 atoms, 80 k-points, bands at 1 k-point): 13 s on 4 vCPUs (Intel Xeon).", "BoltzTraP2, band interpolation and Boltzmann transport (8 atoms, 4 bands, 683 irreducible k-points): 24 s on 4 vCPUs (AMD EPYC).", "Together these used 29 vCPU-minutes."]}}